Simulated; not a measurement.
{"formula": "CaTiTeO6", "space_group": "P312", "property": "point defect", "of": {"defect": "Li on Ca's site"}, "method": {"name": "r²SCAN supercell at one k-point, searched from several starting structures in PBEsol, corrected for its size, and set against HSE06's band edges", "program": "VASP 6.6.1, with our DFT code for the band edges and the permittivity, and pydefect 0.10.1 for the correction", "known_error": "Twenty-four acceptors' levels were 0.26 eV from measured ones on average, and mostly too deep, and localised holes were up to 0.8 eV too deep; formation energies were 0.5 eV off for Schottky and Frenkel pairs, nearly all in halides, and a like calculation of neutral oxygen vacancies was 0.8 eV off."}, "notes": ["Charges from +3 to −1 were calculated, in a supercell of 72 atoms whose images lie 10.0 Å apart. There, at one mean-value k-point, away from Γ, VASP relaxed 15 defect structures with PBEsol, and then, with r²SCAN, the best at each charge that the defect held. A relaxation stops, often at its first step in the second functional, once it is predicted to gain under 4 meV more in the first or 8 meV in the second, and that gain is counted. One that runs out of steps may have up to 50 meV left. The size correction (after Kumagai and Oba) uses a static permittivity of 9.3 to 15.8 by axis.", "Its structure at a charge of +1 isn't described here, and may differ by bonds that are broken or made. Only the nearest neighbours are listed, so longer bonds may be left out. In such a compound of Ti, HSE06's gap may be too wide as well as too narrow, and the levels' depths err with it. The edges' error also passes into the formation energies of charged states, and of those with a shallow or localised carrier.", "The remaining notes are on the crystal's structure and ground state.", "In a wide-gap oxide of Ti, V, Nb, Ta, Mo or W, the gap in r²SCAN is typically 0 to 15% below the measured edge of absorption, by our tests."], "caution": "Some of these results are doubtful; see the notes after them.", "structure": {"cell": {"a": 5.16, "c": 5.007}, "sites": [["Ca", "1a", 0, 0, 0], ["Ti", "1d", "1/3", "2/3", 0.5], ["Te", "1f", "2/3", "1/3", 0.5], ["O", "6l", 0.3758, 0.0061, 0.7131]], "relaxed_in": "r²SCAN", "starting_structure": "a calculated one, made by putting other elements into a structure from the Materials Project or the Crystallography Open Database and relaxing it with the learned potential PET-OMat"}, "values": {"host_band_gap_eV": 4.29, "stable_charges": null, "transition_levels": [{"charges": "+2/+1", "above_valence_band_eV": null, "below_conduction_band_eV": null}, {"charges": "+1/0", "above_valence_band_eV": null, "below_conduction_band_eV": null}, {"charges": "0/-1", "above_valence_band_eV": 1.08, "below_conduction_band_eV": 3.21, "kind": "hole localised at the defect"}], "formation_energy_with_fermi_level_at_valence_band_top_eV": {"+2": 1.81, "+1": null, "0": 2.8, "-1": 3.88}, "formation_energy_with_fermi_level_in_mid_gap_eV": 1.74, "growth_for_these_energies": {"favours_the_defect": "most", "chemical_potentials_from_elements_at_0_K_eV": {"Li": -3.23, "Ca": -6.56}, "in_equilibrium_with": ["O₂ gas at 1000 K and 1 bar", "solid TiO₂ from the Materials Project", "solid TiTe₃O₈ from the Materials Project", "solid Li₂TiTeO₆ from the Materials Project"]}, "unpaired_electrons": {"+2": 1, "+1": 0, "0": 1, "-1": 0}, "capture_of_a_carrier": {"charge_before": 0, "captures": "electron", "zero_phonon_line_eV": 3.21, "relaxation_energy_eV": 1.31, "mean_phonon_energy_meV": 59, "huang_rhys_factor": 22.2, "classical_barrier_to_nonradiative_capture_eV": 0.69, "emission_peak_if_radiative_eV": 1.9, "emission_width_at_300_K_eV": 0.73}}, "ground_state": {"method": "r²SCAN", "program": "our DFT code", "energy_above_hull_meV_per_atom": 0, "magnetic_order": "none"}, "notes_on_the_results": {"notes": ["Aligned by the mean electrostatic potential, HSE06's valence-band top lies 0.78 eV below r²SCAN's, and its conduction-band bottom 0.46 eV above r²SCAN's, whose gap is 3.06 eV with the supercell's settings. These values leave out spin–orbit coupling, which hardly changes the ground state's gap. Unless it is said below, a deep level stays put while those edges move, so its depth changes by that edge's shift.", "The charges' crossing (+2/−1) lies 0.69 eV above the valence-band top. At the level (0/−1) the hole is localised on a single O (one with 1 Li, 1 Te and 1 Ti neighbours). Its energy is taken from the orbital that it empties, in the distorted cell with that orbital filled, since r²SCAN would spread it out, and moves with the valence-band top from r²SCAN to HSE06.", "At a charge of −1, it has 6 O at 2.34 to 2.47 Å, where Ca had 6 O at 2.40 Å. At a charge of +2, with one unpaired electron and 56% of the atoms' spin on one O, it has 6 O at 2.04 to 2.48 Å, where Ca had 6 O at 2.40 Å, and lies 0.3 Å off the site, and one O atom has moved 1.1 Å off its site, and two O have formed a bond of 1.56 Å. At a charge of 0 the defect has the localised hole. 79% of its orbital is on one O. The O's bond to Te, of 1.92 Å, lengthens by 0.08 Å, its bond to Ti, of 1.93 Å, lengthens by 0.27 Å, and its bond to Li, of 2.39 Å, lengthens by 0.20 Å.", "At a charge of 0 the defect can capture an electron from the conduction-band bottom, which frees 3.21 eV. The atoms then move, by 2.5 amu^½ Å in mass-weighted distance, and give 1.31 eV to phonons, so the emission peaks at 1.90 eV. Of that relaxation, 0.34 eV is the correction for the cell's size, mostly for the ions' polarisation beyond it. The motion and its forces are only those within the cell. By the forces that set off that motion, the phonons' mean energy is 59 meV, and so the Huang–Rhys factor is 22. That makes the band 0.66 eV wide at half its height in the cold, and 0.73 eV at 300 K. The two states' parabolas cross 0.69 eV up, which is the classical barrier to capture without light. Any error in HSE06's gap passes into these energies. Stiff modes rule the phonons' mean energy, so the Huang–Rhys factor is a lower bound. In our tests in GaN, this method's emission peaks were 0.15 to 0.9 eV too low.", "The closed shell at a charge of +1 came out unstable beside a stable open one, from whose structure it wasn't started. So a lower form or spin of it may have been missed, and its energy and levels aren't settled. By this method a hole also traps itself in the perfect crystal, by 0.71 eV, so no more than the rest of its depth binds it to the defect.", "These numbers aren't settled, and are only for information. The charges that came out stable are +2, 0 and −1. With the Fermi level at the valence-band top, the formation energy came out at 2.57 eV at a charge of +1. Counted from the valence-band top, the runs put the level (+2/0) at 0.50 eV.", "O₂ is taken as no richer than at 1000 K and 1 bar, and all else is at 0 K. With the Fermi level less than 0.41 eV below the conduction-band bottom its energy is below zero, so it would form until it had pushed the Fermi level back."]}, "run_times": {"this_property": ["Our DFT code, r²SCAN single point (9 atoms, 96 k-points): 6 s on 4 vCPUs (AMD EPYC).", "Our DFT code, HSE06 single point with band energies (9 atoms, 4×4×4 k-mesh, bands at 2 k-points): 20 s on 16 vCPUs (AMD EPYC).", "Our DFT code, r²SCAN single point with band energies (9 atoms, 6×6×6 k-mesh, bands at 4 k-points): 8 s on 4 vCPUs (AMD EPYC).", "Our DFT code, r²SCAN DFPT Γ-point phonons, permittivity and Born charges with their ground state (9 atoms, 96 k-points, further k-points of its own for the field's response): 18 s on 16 vCPUs (AMD EPYC).", "pydefect, finite-size charge corrections, 19 runs: 2 to 3 s each on 4 vCPUs (Intel Xeon), summing to 40 s.", "Its runs, timed or not, include those on the perfect crystal, and any on an element, but not those behind its hull of competing phases."]}}